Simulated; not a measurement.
{"formula": "Mg3ZnIn3", "space_group": "Cmmm", "property": "relaxed structure and formation energy", "method": {"name": "r²SCAN", "program": "dft", "known_error": "On alloys and other crystals with few anions or none in our tests, it missed measured formation enthalpies by 0.05 eV per atom and volumes by 1.5% on average. Its competing phases and elements may have used any of our builds. Put on one zero, their energies agreed within 0.13 meV per atom in nine of ten, but about one magnetic run in fifty ended in another state."}, "notes": ["A learned potential took the relaxation's first steps, and DFT finished it. No distortion of lower symmetry was looked for, except any that an order of spins or orbitals brings, so the crystal may be unstable against one.", "The hull is built from a list of measured and predicted phases of these elements, in the same method. Most of those were relaxed by a learned potential and then loosely by DFT, which in a few left the potential's cell as it was.", "The states at the Fermi level are averaged over about 0.1 eV.", "A label such as Mg1 counts that element's sites, in the structure's order.", "The formation energy is relative to hcp Mg, hcp Zn and tetragonal In.", "Our list of phases has no other structure of this formula, so none was compared."], "values": {"formation_energy_eV_per_atom": -0.076, "energy_above_hull_meV_per_atom": 59, "cohesive_energy_eV_per_atom": 2.05, "band_gap_eV": 0.0, "states_at_fermi_level_per_eV_per_atom": 0.38, "unenhanced_sommerfeld_coefficient_mJ_per_K2_per_mol_of_atoms": 0.89, "density_g_per_cm3": 5.16, "volume_Å3_per_atom": 22.21, "magnetic_order": "none", "dimensions_of_bonding": 3, "is_polar": false, "nearest_neighbours_Å": {"Mg–Zn": 2.85, "Zn–In": 2.9, "Mg–In": 2.98}, "neighbours": {"Mg1": "2 Zn at 2.92 Å, 6 Mg (1 at 3.09, 4 at 3.43 and 1 at 3.51 Å) and 6 In (2 at 3.12, 2 at 3.23 and 2 at 3.56 Å)", "Mg2": "2 Zn at 2.85 Å, 6 In (2 at 2.98, 2 at 3.01 and 2 at 3.03 Å) and 4 Mg (1 at 3.08, 2 at 3.43 and 1 at 3.52 Å) [distorted cuboctahedron]", "Zn": "6 Mg (4 at 2.85 and 2 at 2.92 Å) and 4 In (2 at 2.90 and 2 at 3.30 Å)", "In1": "2 Zn at 2.90 Å, 6 Mg (4 at 3.01 and 2 at 3.56 Å) and 3 In (1 at 3.18 and 2 at 3.34 Å)", "In2": "6 Mg (4 at 3.03 and 2 at 3.23 Å) and 4 In (2 at 3.13 and 2 at 3.34 Å)", "In3": "6 Mg (4 at 2.98 and 2 at 3.12 Å), 2 In at 3.13 Å and 2 Zn at 3.30 Å"}, "lowest_mixture_of_other_formulas": [{"formula": "Mg3In4", "space_group": "Cmmm", "share_of_atoms": 0.5, "formation_energy_eV_per_atom": -0.123, "structure_is_by_analogy": true}, {"formula": "MgIn", "space_group": "P4/mmm", "share_of_atoms": 0.286, "formation_energy_eV_per_atom": -0.136, "structure_is_from": "the Materials Project"}, {"formula": "MgZn2", "space_group": "P6_3/mmc", "share_of_atoms": 0.214, "formation_energy_eV_per_atom": -0.165, "structure_is_from": "the Materials Project"}], "energy_above_that_mixture_meV_per_atom": 59}, "structure": {"cell": {"a": 9.607, "b": 9.804, "c": 6.602}, "sites": [["Mg", "4k", 0, 0, 0.2339], ["Mg", "8m", 0.25, 0.25, 0.2331], ["Zn", "4i", 0, 0.2529, 0], ["In", "4g", 0.3344, 0, 0], ["In", "4h", 0.2825, 0, 0.5], ["In", "4j", 0, 0.2629, 0.5]], "relaxed_in": "r²SCAN", "before_relaxation": {"source": "a calculated one from the Alexandria database", "space_group": "Cmmm", "cell": {"a": 9.63, "b": 9.849, "c": 6.781}, "sites": [["Mg", "4k", 0, 0, 0.2328], ["Mg", "8m", 0.25, 0.25, 0.2321], ["Zn", "4i", 0, 0.2503, 0], ["In", "4g", 0.3312, 0, 0], ["In", "4h", 0.2866, 0, 0.5], ["In", "4j", 0, 0.26, 0.5]]}}, "notes_on_the_results": {"notes": ["No moments survive from a start with parallel spins."]}, "run_times": {"relaxation_and_ground_state": ["The learned potential PET-MAD, first guess at the structure, which DFT may not use (14 atoms): 9 s on 4 vCPUs (Intel Xeon).", "r²SCAN single point, 2 runs (14 atoms): 14 s (108 k-points, light settings) and 19 s (32 k-points, spin-polarised) on 4 vCPUs (Intel Xeon).", "r²SCAN single point, 2 runs (14 atoms): 9 s (108 k-points, spin-polarised, light settings) and 13 s (288 k-points) on 16 vCPUs.", "r²SCAN relaxation, 2 runs (14 atoms): 9 s (128 k-points, 5 steps) and 22 s (288 k-points, 6 steps) on 16 vCPUs.", "r²SCAN single point with band energies (14 atoms, 128 k-points, bands at 139 k-points): 17 s on 16 vCPUs (AMD EPYC).", "Together these used 21 vCPU-minutes."]}}